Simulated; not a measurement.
{"formula": "K2TiS3", "space_group": "C2/c", "property": "Seebeck coefficient against doping and temperature", "of": {"carriers": "holes"}, "method": {"name": "Boltzmann equation at a constant relaxation time, on HSE06's bands with spin–orbit coupling, as our own script fitted them to its levels and r²SCAN's", "program": "The DFT code and BoltzTraP2 26.3.1", "known_error": "In our only tests with gaps over 1 eV in r²SCAN, on three oxides and TiCoSb, whose gaps reach 2.2 eV, it fell short of all 14 measured coefficients, typically by a third."}, "notes": ["BoltzTraP2 interpolated the bands from 259 k-points that symmetry leaves distinct, and misses further points near the edges by about 1 meV.", "Each mass is that of one parabolic band with as many holes and the same conductivity or Seebeck coefficient.", "While one sign of carrier conducts, the coefficient depends on how the relaxation time changes with energy, and not on its length. The second set of values has scattering in proportion to the density of states, which in doped crystals missed measurements by more, nearly always falling short, and sometimes had the wrong sign.", "The highest power factor is sought among the dopings of 10¹⁷ to 10²¹ per cm³ that give the coefficient the carriers' own sign, and leave the Fermi level within 0.5 eV of the gap.", "Doping only moves the Fermi level in the static crystal's bands, which is crude at 10²¹ per cm³. Phonon drag and polarons are left out, and whether the crystal can be so doped or so heated isn't calculated.", "The remaining notes are on the crystal's structure and ground state.", "The gap in r²SCAN+rVV10 is typically 20 to 30% too narrow, by our tests."], "caution": "Some of these results are doubtful; see the notes after them.", "structure": {"cell": {"a": 11.555, "b": 8.312, "c": 6.493, "beta": 93.18}, "sites": [["K", "8f", 0.1576, 0.1659, 0.2234], ["Ti", "4e", 0, 0.5849, 0.25], ["S", "4e", 0, 0.8505, 0.25], ["S", "8f", 0.1398, 0.4862, 0.4999]], "relaxed_in": "r²SCAN+rVV10", "starting_structure": "a calculated one from the Materials Project"}, "values": {"net_doping_per_cm3": [1e+18, 1e+19, 1e+20, 1e+21], "seebeck_coefficient_microvolt_per_K": {"300 K": [594, 396, 203, 47], "600 K": [669, 471, 275, 95], "900 K": [713, 514, 317, 131]}, "seebeck_coefficient_with_scattering_by_density_of_states_microvolt_per_K": {"300 K": [555, 358, 169, 46], "600 K": [637, 439, 244, 66], "900 K": [678, 480, 283, 93]}, "seebeck_coefficient_by_axis_microvolt_per_K": {"best conducting": {"300 K": [601, 403, 210, 50], "600 K": [676, 478, 281, 97], "900 K": [718, 519, 322, 132]}, "second": {"300 K": [556, 358, 158, -21], "600 K": [605, 406, 206, 21], "900 K": [647, 448, 251, 83]}, "third": {"300 K": [537, 341, 161, 150], "600 K": [717, 521, 337, 199], "900 K": [806, 609, 414, 221]}}, "conductivity_over_relaxation_time_1e18_per_ohm_m_s": {"300 K": [0.035, 0.35, 3.5, 29], "600 K": [0.032, 0.32, 3.1, 27], "900 K": [0.028, 0.28, 2.8, 24]}, "conductivity_over_relaxation_time_by_axis_1e18_per_ohm_m_s": {"best conducting": {"300 K": [0.089, 0.89, 8.9, 83], "600 K": [0.085, 0.85, 8.5, 76], "900 K": [0.078, 0.78, 7.8, 70]}, "second": {"300 K": [0.016, 0.16, 1.4, 3.5], "600 K": [0.0095, 0.094, 0.85, 3.3], "900 K": [0.0062, 0.061, 0.57, 3.0]}, "third": {"300 K": [0.00026, 0.0025, 0.02, 0.15], "600 K": [0.00021, 0.0021, 0.02, 0.28], "900 K": [0.00026, 0.0026, 0.027, 0.35]}}, "fermi_level_below_the_valence_band_top_eV": {"300 K": [-0.12, -0.06, 0.01, 0.15], "600 K": [-0.29, -0.17, -0.04, 0.14], "900 K": [-0.47, -0.3, -0.11, 0.12]}, "conductivity_mass_in_electron_masses": {"300 K": [0.8, 0.8, 0.81, 0.98], "600 K": [0.89, 0.89, 0.91, 1.1], "900 K": [1.0, 1.0, 1.0, 1.2]}, "seebeck_mass_in_electron_masses": {"300 K": [2.2, 2.2, 2.1, 1.6], "600 K": [2.0, 2.0, 1.9, 1.7], "900 K": [1.8, 1.8, 1.8, 1.7]}, "highest_power_factor_over_relaxation_time_1e10_W_per_m_K2_s": {"300 K": 15, "600 K": 31, "900 K": 44}, "doping_at_that_power_factor_per_cm3": {"300 K": 2e+20, "600 K": 4e+20, "900 K": 6e+20}, "seebeck_coefficient_at_that_power_factor_microvolt_per_K": {"300 K": 155, "600 K": 168, "900 K": 171}, "gap_of_these_bands_eV": 2.12}, "ground_state": {"method": "r²SCAN+rVV10", "program": "dft", "energy_above_hull_meV_per_atom": 0, "magnetic_order": "none"}, "notes_on_the_results": {"notes": ["The bands are r²SCAN's, corrected by a fit to HSE06's own levels at 38 k-points. Near the edges the fit misses a point that is left out of it by about 2 meV, on average.", "The bands have a gap of 2.12 eV, against a gap of 1.44 eV in r²SCAN with spin–orbit coupling.", "Within 0.3 eV of their top, the valence bands have maxima at the zone-boundary point k = (1, 0, 0) (one valley) and at the zone-boundary point k = (1, 0, 0) (one valley, 0.21 eV lower). Here k is in the reciprocal axes of the conventional cell. Valleys with a barrier of under 15 meV between them count as one.", "The values without an axis are for grains of all orientations side by side. In so low a symmetry the axes are the conductivity's principal ones, which are found anew at each doping and temperature. It can conduct under 5% as well along the second and along the third as it does at best, so the coefficient there is of little use."]}, "run_times": {"this_property": ["r²SCAN single point, 2 runs (12 atoms): 10 s (30 k-points) and 11 s (144 k-points) on 4 vCPUs (AMD EPYC).", "r²SCAN single point with band energies (12 atoms, 30 k-points, bands at 75 k-points): 8 s on 16 vCPUs (AMD EPYC).", "r²SCAN single point with band energies (12 atoms, 30 k-points, bands at 5 k-points): 9 s on 4 vCPUs (AMD EPYC).", "r²SCAN+SOC single point with band energies, 5 runs (12 atoms, 30 k-points): from 10 s (bands at 8 k-points) to 2.0 min (bands at 98 k-points) on 16 vCPUs (Intel Xeon), summing to 3.7 min.", "Gaussian-process model of a hybrid's correction to the bands, 3 runs: 1 to 2 s each on 4 vCPUs (AMD EPYC), summing to 4 s.", "HSE06+SOC single point with band energies, 2 runs (12 atoms, 18 k-points, light settings): 53 s (bands at 12 k-points) and 2.2 min (bands at 18 k-points) on 16 vCPUs.", "BoltzTraP2, band interpolation and Boltzmann transport (12 atoms, 10 bands, 259 irreducible k-points): 4 s on 4 vCPUs (AMD EPYC).", "BoltzTraP2, band interpolation and search for valleys (12 atoms, 10 bands, 259 irreducible k-points): 3 s on 4 vCPUs (AMD EPYC).", "Together these used 1.9 vCPU-hours."]}}